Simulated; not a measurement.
{"formula": "Ti12ZnGa3", "space_group": "P4/mmm", "property": "relaxed structure and formation energy", "method": {"name": "r²SCAN", "program": "dft", "known_error": "On alloys and other crystals with few anions or none in our tests, it missed measured formation enthalpies by 0.05 eV per atom and volumes by 1.5% on average. Its competing phases and elements may have used any of our builds. Put on one zero, their energies agreed within 0.13 meV per atom in nine of ten, but about one magnetic run in fifty ended in another state."}, "notes": ["A learned potential took the relaxation's first steps, and DFT finished it. No distortion of lower symmetry was looked for, except any that an order of spins or orbitals brings, so the crystal may be unstable against one.", "The hull is built from a list of measured and predicted phases of these elements, in the same method. Most of those were relaxed by a learned potential and then loosely by DFT, which in a few left the potential's cell as it was.", "In our tests the cohesive energies of 22 transition metals missed by 0.4 eV per atom on average, and a compound carries its elements' errors in proportion.", "The states at the Fermi level are averaged over about 0.1 eV.", "A label such as Ti1 counts that element's sites, in the structure's order.", "The formation energy is relative to ω-Ti (lower in r²SCAN than its usual form), hcp Zn and α-Ga.", "Our list of phases has no other structure of this formula, so none was compared."], "caution": "Some of these results are doubtful; see the notes after them.", "values": {"formation_energy_eV_per_atom": -0.283, "energy_above_hull_meV_per_atom": 10, "cohesive_energy_eV_per_atom": 4.42, "band_gap_eV": 0.0, "states_at_fermi_level_per_eV_per_atom": 0.89, "unenhanced_sommerfeld_coefficient_mJ_per_K2_per_mol_of_atoms": 2.11, "density_g_per_cm3": 5.45, "volume_Å3_per_atom": 16.17, "magnetic_order": "antiferromagnetic", "kind_of_order_is_decided_in_this_method": true, "net_moment_μB_per_formula_unit": 0.0, "dimensions_of_bonding": 3, "is_polar": false, "nearest_neighbours_Å": {"Ti–Ga": 2.82, "Ti–Ti": 2.82, "Ti–Zn": 2.84}, "neighbours": {"Ti1": "8 Ti at 2.84 Å and 4 Zn at 2.85 Å [cuboctahedron]", "Ti2, Ti3 and Ti5": "8 Ti at 2.82 to 2.85 Å and 4 Ga at 2.83 to 2.85 Å [cuboctahedron]", "Ti4": "2 Ga at 2.82 Å, 8 Ti (2 at 2.82, 2 at 2.84 and 4 at 2.85 Å) and 2 Zn at 2.84 Å [cuboctahedron]", "Zn": "12 Ti (8 at 2.84 and 4 at 2.85 Å) [cuboctahedron]", "Ga1 and Ga2": "12 Ti at 2.82 to 2.85 Å [cuboctahedron]"}, "shortest_distances_of_other_pairs_Å": {"Zn–Ga": 3.98}, "lowest_mixture_of_other_formulas": [{"formula": "Ti3Ga", "space_group": "P6_3/mmc", "share_of_atoms": 0.75, "formation_energy_eV_per_atom": -0.346, "structure_is_from": "the Materials Project"}, {"formula": "Ti2Zn", "space_group": "I4/mmm", "share_of_atoms": 0.188, "formation_energy_eV_per_atom": -0.18, "structure_is_from": "the Materials Project"}, {"formula": "Ti", "share_of_atoms": 0.062}], "energy_above_that_mixture_meV_per_atom": 10}, "structure": {"cell": {"a": 4.027, "c": 15.956}, "sites": [["Ti", "1a", 0, 0, 0], ["Ti", "1b", 0, 0, 0.5], ["Ti", "2g", 0, 0, 0.2494], ["Ti", "4i", 0, 0.5, 0.1252], ["Ti", "4i", 0, 0.5, 0.375], ["Zn", "1c", 0.5, 0.5, 0], ["Ga", "1d", 0.5, 0.5, 0.5], ["Ga", "2h", 0.5, 0.5, 0.2493]], "relaxed_in": "r²SCAN", "before_relaxation": {"source": "a calculated one from the Alexandria database", "space_group": "P4/mmm", "cell": {"a": 4.019, "c": 16.053}, "sites": [["Ti", "1a", 0, 0, 0], ["Ti", "1b", 0, 0, 0.5], ["Ti", "2g", 0, 0, 0.2496], ["Ti", "4i", 0, 0.5, 0.1253], ["Ti", "4i", 0, 0.5, 0.375], ["Zn", "1c", 0.5, 0.5, 0], ["Ga", "1d", 0.5, 0.5, 0.5], ["Ga", "2h", 0.5, 0.5, 0.2493]]}}, "notes_on_the_results": {"notes": ["DFT often gives a metal weak moments that the real one lacks, so this one's may not be real."]}, "run_times": {"relaxation_and_ground_state": ["The learned potential PET-MAD, first guess at the structure, which DFT may not use (16 atoms): 9 s on 4 vCPUs (AMD EPYC).", "r²SCAN single point, 3 runs (16 atoms): from 18 s (196 k-points, light settings) to 38 s (32 k-points, spin-polarised) on 4 vCPUs (AMD EPYC), summing to 90 s.", "r²SCAN single point, 15 runs (16 atoms): from 13 s (196 k-points, spin-polarised, light settings) to 59 s (864 k-points, spin-polarised) on 16 vCPUs (AMD EPYC), summing to 5.4 min.", "r²SCAN relaxation, 5 runs (16 atoms, 243 k-points, spin-polarised): from 29 s (4 steps) to 36 s (5 steps) on 16 vCPUs (AMD EPYC), summing to 2.8 min.", "r²SCAN single point with band energies (16 atoms, 864 k-points, bands at 103 k-points, spin-polarised): 79 s on 16 vCPUs (AMD EPYC).", "Together these used 2.6 vCPU-hours."]}}